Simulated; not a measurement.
{"material": "Pt₂Ga₃ on Ge(110)", "family": "metallic compounds on silicon and germanium", "design": {"semiconductor": "Ge", "face": "(110)", "contact": "Pt2Ga3"}, "name": "Pt₂Ga₃ on Ge(110)", "semiconductor": "Ge", "semiconductor_face": "(110)", "contact": "Pt2Ga3", "contact_structure": "relaxed from COD 7221119", "contact_space_group": "P-3m1", "spin": "none, so any magnetic order is left out", "terminating_element": null, "segregated_element": null, "method": "Periodic cells of alternating semiconductor and contact, each with two interfaces and its own orientation of the contact, which takes the strain. The learned potential PET-MAD chose each cell's endings and arrangement. Our DFT code then relaxed all but the semiconductor's middle in r²SCAN (PAW, 480 eV). A barrier joins r²SCAN's Fermi level to the bulk's HSE06 band edges through the electrostatic potential in that middle, with spin–orbit coupling in the valence edge. It and the interface energy are means of the cell's two interfaces. The interface energy is against the bulk semiconductor and the strained contact, whose strain energy is the learned potential's, at the chemical potentials given, which are in the middle of any range that is left free, and against the pure element for any added atoms. That with no reservoir has each cell at the potentials that favour it least, of those that the two crystals allow. A relaxation has settled once its forces are under 0.12 eV/Å and the next step promises under 0.03 eV, or once they are under 0.35 eV/Å and two steps have gained under 0.03 eV.", "check_against_measurements": {"summary": "This method failed its comparison with measurements on such contacts. Against published barriers of 12 compound contacts on Si and Ge, half of them sputtered nitrides and most with one reading, it was 0.30 eV off (root mean square). The difference between two contacts was 0.36 eV off, which is worse than the 0.26 eV of predicting none, and had the right sign in only 7 of 18 pairs that differ by 0.2 eV or more. Three of the nitrides, including the worst miss, had an amorphous layer at the interface, which the calculation lacks, but it fails without them too. SiGe and interface energies are unchecked. So these values are this method's, and aren't known to be a real contact's.", "properties": {}}, "known_limit": "In the comparison with measurements, six of the seven contacts on Ge whose electron barriers were calculated under 0.35 eV measure 0.49 to 0.60 eV. So a low calculated electron barrier on Ge, or a high one for holes, is probably not a real contact's.", "notes": ["every interface is clean and at 0 K; the search lets the outer 3 to 4 Å of each crystal mix, which for a reactive metal can take up most or all of the contact, as that may be only 11 Å thick", "the search is short and can miss the lowest arrangement, and the barriers have no image lowering or band bending", "the k-mesh is shifted to leave out the zone's centre, so states at a band's very edge aren't sampled; a negative barrier means that the Fermi level lies in the band, and its size is rough", "VASP supplied the band edges' small steps from the k-mesh to the true extrema, and the spin–orbit shift"], "caution": "Some of these results are doubtful; see the notes after them.", "electron_barrier_eV": 0.67, "hole_barrier_eV": -0.01, "hse06_band_gap_eV": 0.65, "interface_energy_J_per_m2": 0.79, "interface_energy_with_no_reservoir_J_per_m2": 1.11, "values_are": "means over the cells", "cells_without_a_result": 0, "barrier_standard_error_eV": 0.08, "barrier_standard_error_is": "from the 0.14 eV by which such a contact's cells usually scatter", "chemical_potentials_against_the_elements_eV": {"Ge": 0.0, "Pt": -0.8, "Ga": -0.54}, "cells": [{"contact_face": "(10-11)", "contact_strains_percent": [5.2, -0.4], "area_angstrom2": 113.9, "formula": "Ga48Ge128Pt41", "electron_barrier_eV": 0.67, "hole_barrier_eV": -0.02, "interface_energy_J_per_m2": 0.72, "rough_electron_barriers_at_the_semiconductors_upper_and_lower_faces_from_the_field_in_its_middle_eV": [0.61, 0.74], "k_mesh": [4, 2, 1], "largest_force_eV_per_angstrom": 0.061, "relaxation_settled": true, "thickest_mixed_layer_angstrom": 0.0, "contact_atoms": 89, "contact_atoms_over_3.6_angstrom_from_the_semiconductors": 48, "structure_from_the_learned_potential": {"lattice_angstrom": [[4.013, 5.676, 0.0], [-12.04, 11.351, 0.0], [-0.969, 2.462, 38.649]], "species": ["Pt", "Pt", "Pt", "Pt", "Pt", "Pt", "Pt", "Pt", "Ga", "Ga", "Ga", "Ga", "Ga", "Ga", "Ga", "Ga", "Ga", "Ga", "Pt", "Ga", "Ga", "Pt", "Pt", "Pt", "Pt", "Pt", "Pt", "Pt", "Ge", "Ge", "Ge", "Ge", "Ge", "Ge", "Ge", "Ge", "Ge", "Ge", "Ge", "Ge", "Ge", "Ge", "Ge", "Ge", "Ge", "Ge", "Ge", "Ge", "Ge", "Ge", "Ge", "Ge", "Ge", "Ge", "Ge", "Ge", "Ge", "Ge", "Ge", "Ge", "Ge", "Ge", "Ge", "Ge", "Ge", "Ge", "Ge", "Ge", "Ge", "Ge", "Ge", "Ge", "Ge", "Ge", "Ge", "Ge", "Ge", "Ge", "Ge", "Ge", "Ge", "Ge", "Ge", "Ge", "Ge", "Ge", "Ge", "Ge", "Ge", "Ge", "Ge", "Ge", "Ge", "Ge", "Ge", "Ge", "Ge", "Ge", "Ge", "Ge", "Ge", "Ge", "Ge", "Ge", "Ge", "Ge", "Ge", "Ge", "Ge", "Ge", "Ge", "Ge", "Ge", "Ge", "Ge", "Ge", "Ge", "Ge", "Ge", "Ge", "Ge", "Ge", "Ge", "Ge", "Ge", "Ge", "Ge", "Ge", "Ge", "Ge", "Ge", "Ge", "Ge", "Ge", "Ge", "Ge", "Ge", "Ge", "Ge", "Ge", "Ge", "Ge", "Ge", "Ge", "Ge", "Ge", "Ge", "Ge", "Ge", "Ge", "Ge", "Ge", "Ge", "Ge", "Ge", "Ge", "Pt", "Pt", "Pt", "Pt", "Pt", "Pt", "Pt", "Pt", "Pt", "Ga", "Ga", "Ga", "Ga", "Ga", "Ga", "Ga", "Ga", "Ga", "Ga", "Ga", "Ga", "Pt", "Pt", "Pt", "Pt", "Pt", "Pt", "Pt", "Pt", "Ga", "Ga", "Ga", "Ga", "Ga", "Ga", "Ga", "Ga", "Ga", "Ga", "Ga", "Ga", "Pt", "Pt", "Pt", "Pt", "Pt", "Pt", "Pt", "Pt", "Ga", "Ga", "Ga", "Ga", "Ga", "Ga", "Ga", "Ga", "Ga", "Ga", "Ga", "Ga"], "cartesian_positions_angstrom": [[-5.398, 6.752, -16.396], [-10.65, 11.649, -16.592], [-5.294, 14.199, -16.378], [-1.5, 5.429, -16.32], [1.102, 6.954, -16.381], [2.834, 4.41, -16.216], [-6.781, 10.1, -16.43], [-3.026, 8.408, -15.978], [-0.616, 8.311, -15.06], [0.6, 4.66, -15.042], [-1.934, 3.205, -14.97], [-6.1, 12.124, -15.032], [-9.98, 13.563, -14.983], [-8.846, 10.713, -15.051], [-2.276, 10.619, -14.806], [-7.394, 14.546, -14.82], [-7.182, 8.058, -14.862], [-4.921, 9.732, -14.684], [-3.778, 4.913, -14.529], [0.2, 0.351, -14.38], [-4.224, 7.24, -13.848], [-1.764, 6.658, -13.711], [1.882, 6.364, -13.61], [-4.06, 11.874, -13.529], [-8.115, 12.464, -13.458], [-0.001, 2.804, -13.413], [-10.204, 10.17, -12.983], [-5.986, 8.467, -12.592], [-0.095, 5.227, -12.492], [-5.857, 13.403, -12.428], [-3.882, 4.178, -12.191], [-7.797, 10.189, -12.224], [-9.839, 13.888, -12.21], [-8.627, 16.077, -12.197], [-1.898, 8.416, -12.008], [-3.997, 9.864, -11.97], [-2.0, 2.551, -11.967], [-6.012, 7.22, -10.391], [-4.03, 5.701, -10.169], [-10.001, 12.719, -10.041], [-6.021, 12.712, -10.038], [-8.012, 11.266, -10.008], [-3.96, 11.373, -10.008], [-0.009, 5.721, -10.023], [3.986, 5.7, -9.995], [-2.018, 7.115, -9.951], [2.006, 7.108, -9.822], [-5.993, 8.431, -8.138], [-4.057, 4.328, -8.085], [-10.032, 14.169, -8.053], [-5.997, 14.167, -8.052], [0.008, 4.258, -8.047], [-8.012, 15.581, -8.034], [-4.029, 9.932, -8.018], [-7.985, 9.879, -8.006], [-2.021, 8.545, -7.984], [-2.043, 2.927, -7.942], [-6.02, 12.77, -6.02], [-2.007, 7.095, -6.02], [-6.02, 7.095, -6.02], [-10.033, 12.77, -6.02], [2.007, 7.095, -6.02], [-8.027, 11.351, -6.02], [-4.013, 5.676, -6.02], [-4.013, 11.351, -6.02], [0.0, 0.0, -6.02], [0.0, 5.676, -6.02], [-8.027, 9.932, -4.013], [-4.013, 4.257, -4.013], [-4.013, 9.932, -4.013], [-8.027, 15.608, -4.013], [0.0, 4.257, -4.013], [-6.02, 14.189, -4.013], [-2.007, 8.514, -4.013], [-6.02, 8.514, -4.013], [-10.033, 14.189, -4.013], [-2.007, 2.838, -4.013], [-6.02, 12.77, -2.007], [-2.007, 7.095, -2.007], [-6.02, 7.095, -2.007], [-10.033, 12.77, -2.007], [2.007, 7.095, -2.007], [-8.027, 11.351, -2.007], [-4.013, 5.676, -2.007], [-4.013, 11.351, -2.007], [-12.04, 11.351, -2.007], [0.0, 5.676, -2.007], [-8.027, 9.932, 0.0], [-4.013, 4.257, 0.0], [-4.013, 9.932, 0.0], [-8.027, 15.608, 0.0], [0.0, 4.257, 0.0], [-6.02, 14.189, 0.0], [-2.007, 8.514, 0.0], [-6.02, 8.514, 0.0], [-10.033, 14.189, 0.0], [-2.007, 2.838, 0.0], [-6.02, 12.77, 2.007], [-2.007, 7.095, 2.007], [-6.02, 7.095, 2.007], [-10.033, 12.77, 2.007], [2.007, 7.095, 2.007], [-8.027, 11.351, 2.007], [-4.013, 5.676, 2.007], [-4.013, 11.351, 2.007], [0.0, 0.0, 2.007], [0.0, 5.676, 2.007], [-8.027, 9.932, 4.013], [-4.013, 4.257, 4.013], [-4.013, 9.932, 4.013], [-8.027, 15.608, 4.013], [0.0, 4.257, 4.013], [-6.02, 14.189, 4.013], [-2.007, 8.514, 4.013], [-6.02, 8.514, 4.013], [-10.033, 14.189, 4.013], [-2.007, 2.838, 4.013], [-6.02, 12.77, 6.02], [-2.007, 7.095, 6.02], [-6.02, 7.095, 6.02], [-10.033, 12.77, 6.02], [2.007, 7.095, 6.02], [-8.027, 11.351, 6.02], [-4.013, 5.676, 6.02], [-4.013, 11.351, 6.02], [0.0, 0.0, 6.02], [0.0, 5.676, 6.02], [-1.997, 8.639, 7.946], [-2.019, 2.906, 7.943], [-8.034, 9.831, 7.969], [0.007, 4.246, 8.004], [-8.049, 15.571, 8.061], [-6.046, 14.117, 8.065], [-5.967, 8.506, 8.074], [-3.988, 4.336, 8.06], [-10.056, 14.137, 8.072], [-4.008, 10.041, 8.161], [1.977, 7.098, 9.829], [-1.933, 7.282, 9.926], [-0.027, 5.706, 9.956], [-8.119, 11.196, 9.955], [-6.104, 12.623, 10.054], [-10.086, 12.654, 10.058], [3.898, 5.628, 10.084], [-3.895, 5.792, 10.065], [-6.012, 7.109, 10.142], [-4.005, 11.253, 10.47], [-1.866, 8.674, 12.035], [-2.049, 2.417, 12.052], [-8.322, 9.952, 12.091], [-0.308, 4.798, 12.263], [-9.754, 13.692, 12.281], [-6.331, 13.704, 12.277], [-2.899, 5.243, 12.304], [-5.212, 8.165, 12.296], [3.235, 4.678, 12.326], [-7.702, 7.431, 12.47], [-3.699, 10.183, 12.732], [-10.521, 10.262, 13.405], [0.041, 2.501, 13.452], [0.118, 8.964, 13.517], [-8.118, 12.198, 13.508], [1.427, 6.157, 13.514], [-3.283, 7.302, 13.645], [-6.459, 9.818, 13.735], [-5.475, 12.037, 14.194], [-1.949, 10.117, 14.731], [-0.828, 6.927, 14.672], [3.639, 5.948, 14.796], [-7.084, 7.293, 14.855], [0.824, 4.216, 15.092], [-10.036, 12.975, 15.008], [-7.339, 14.084, 15.026], [-3.342, 5.232, 15.1], [-1.854, 2.975, 15.128], [-4.492, 9.044, 15.147], [-8.475, 10.219, 15.176], [-5.238, 6.377, 16.298], [-5.218, 13.455, 16.363], [-10.633, 10.689, 16.382], [-1.183, 5.138, 16.496], [-9.236, 14.828, 16.582], [-2.59, 7.965, 16.434], [1.537, 6.478, 16.409], [-6.558, 9.162, 16.619], [-1.848, 2.864, 17.848], [-9.832, 12.653, 17.824], [-1.868, 9.978, 17.717], [-5.882, 11.347, 17.634], [-3.173, 5.928, 17.947], [0.873, 4.472, 17.958], [-7.203, 7.112, 17.923], [-7.199, 14.225, 17.98], [-0.459, 7.417, 17.84], [3.565, 6.013, 17.886], [-4.52, 8.69, 18.102], [-8.583, 9.998, 18.024], [-3.832, 3.718, 19.298], [0.254, 2.32, 19.252], [-3.819, 10.761, 19.394], [-7.8, 11.976, 19.329], [-1.102, 5.217, 19.423], [-9.096, 15.387, 19.43], [-5.182, 6.441, 19.419], [-5.216, 13.495, 19.422], [-0.505, 7.291, 20.709], [3.706, 5.962, 20.833], [-4.45, 8.444, 20.839], [-8.387, 9.852, 20.815], [-1.942, 9.988, 20.881], [-1.775, 3.206, 20.869], [-5.834, 11.371, 20.918], [-9.697, 13.101, 20.647], [-3.129, 5.892, 20.932], [1.041, 4.932, 20.897], [-7.212, 7.184, 21.022], [-7.058, 14.653, 20.847]]}, "structure_relaxed_in_r2scan": {"lattice_angstrom": [[4.013, 5.676, 0.0], [-12.04, 11.351, 0.0], [-0.964, 2.46, 38.625]], "species": ["Pt", "Pt", "Pt", "Pt", "Pt", "Pt", "Pt", "Pt", "Ga", "Ga", "Ga", "Ga", "Ga", "Ga", "Ga", "Ga", "Ga", "Ga", "Pt", "Ga", "Ga", "Pt", "Pt", "Pt", "Pt", "Pt", "Pt", "Pt", "Ge", "Ge", "Ge", "Ge", "Ge", "Ge", "Ge", "Ge", "Ge", "Ge", "Ge", "Ge", "Ge", "Ge", "Ge", "Ge", "Ge", "Ge", "Ge", "Ge", "Ge", "Ge", "Ge", "Ge", "Ge", "Ge", "Ge", "Ge", "Ge", "Ge", "Ge", "Ge", "Ge", "Ge", "Ge", "Ge", "Ge", "Ge", "Ge", "Ge", "Ge", "Ge", "Ge", "Ge", "Ge", "Ge", "Ge", "Ge", "Ge", "Ge", "Ge", "Ge", "Ge", "Ge", "Ge", "Ge", "Ge", "Ge", "Ge", "Ge", "Ge", "Ge", "Ge", "Ge", "Ge", "Ge", "Ge", "Ge", "Ge", "Ge", "Ge", "Ge", "Ge", "Ge", "Ge", "Ge", "Ge", "Ge", "Ge", "Ge", "Ge", "Ge", "Ge", "Ge", "Ge", "Ge", "Ge", "Ge", "Ge", "Ge", "Ge", "Ge", "Ge", "Ge", "Ge", "Ge", "Ge", "Ge", "Ge", "Ge", "Ge", "Ge", "Ge", "Ge", "Ge", "Ge", "Ge", "Ge", "Ge", "Ge", "Ge", "Ge", "Ge", "Ge", "Ge", "Ge", "Ge", "Ge", "Ge", "Ge", "Ge", "Ge", "Ge", "Ge", "Ge", "Ge", "Ge", "Ge", "Pt", "Pt", "Pt", "Pt", "Pt", "Pt", "Pt", "Pt", "Pt", "Ga", "Ga", "Ga", "Ga", "Ga", "Ga", "Ga", "Ga", "Ga", "Ga", "Ga", "Ga", "Pt", "Pt", "Pt", "Pt", "Pt", "Pt", "Pt", "Pt", "Ga", "Ga", "Ga", "Ga", "Ga", "Ga", "Ga", "Ga", "Ga", "Ga", "Ga", "Ga", "Pt", "Pt", "Pt", "Pt", "Pt", "Pt", "Pt", "Pt", "Ga", "Ga", "Ga", "Ga", "Ga", "Ga", "Ga", "Ga", "Ga", "Ga", "Ga", "Ga"], "cartesian_positions_angstrom": [[-5.408, 6.765, -16.395], [-10.646, 11.762, -16.588], [-5.274, 14.158, -16.32], [-1.527, 5.393, -16.308], [1.067, 6.972, -16.362], [2.882, 4.441, -16.158], [-6.784, 10.157, -16.391], [-3.036, 8.417, -16.01], [-0.647, 8.32, -15.031], [0.604, 4.7, -15.027], [-1.951, 3.192, -14.958], [-6.089, 12.134, -14.998], [-9.979, 13.614, -14.972], [-8.902, 10.71, -15.05], [-2.294, 10.624, -14.821], [-7.37, 14.536, -14.787], [-7.196, 8.104, -14.812], [-4.914, 9.732, -14.684], [-3.802, 4.915, -14.522], [0.228, 0.367, -14.373], [-4.219, 7.268, -13.863], [-1.77, 6.632, -13.706], [1.905, 6.374, -13.615], [-4.075, 11.872, -13.502], [-8.127, 12.455, -13.46], [0.005, 2.831, -13.407], [-10.223, 10.202, -12.942], [-5.979, 8.466, -12.566], [-0.068, 5.243, -12.456], [-5.866, 13.435, -12.386], [-3.892, 4.173, -12.169], [-7.806, 10.173, -12.211], [-9.851, 13.894, -12.212], [-8.668, 16.111, -12.19], [-1.878, 8.394, -11.993], [-3.977, 9.815, -11.987], [-1.996, 2.57, -11.973], [-6.019, 7.232, -10.382], [-4.04, 5.709, -10.156], [-9.996, 12.722, -10.034], [-6.028, 12.686, -10.017], [-8.023, 11.258, -9.983], [-3.959, 11.358, -10.019], [0.008, 5.73, -9.999], [4.0, 5.7, -9.984], [-2.022, 7.105, -9.932], [2.021, 7.126, -9.821], [-5.998, 8.425, -8.126], [-4.05, 4.326, -8.082], [-10.033, 14.17, -8.043], [-6.004, 14.161, -8.043], [0.014, 4.255, -8.036], [-8.013, 15.576, -8.026], [-4.03, 9.914, -8.014], [-7.992, 9.866, -7.992], [-2.015, 8.542, -7.977], [-2.037, 2.931, -7.934], [-6.02, 12.77, -6.02], [-2.007, 7.095, -6.02], [-6.02, 7.095, -6.02], [-10.033, 12.77, -6.02], [2.007, 7.095, -6.02], [-8.027, 11.351, -6.02], [-4.013, 5.676, -6.02], [-4.013, 11.351, -6.02], [0.0, 0.0, -6.02], [0.0, 5.676, -6.02], [-8.027, 9.932, -4.013], [-4.013, 4.257, -4.013], [-4.013, 9.932, -4.013], [-8.027, 15.608, -4.013], [0.0, 4.257, -4.013], [-6.02, 14.189, -4.013], [-2.007, 8.514, -4.013], [-6.02, 8.514, -4.013], [-10.033, 14.189, -4.013], [-2.007, 2.838, -4.013], [-6.02, 12.77, -2.007], [-2.007, 7.095, -2.007], [-6.02, 7.095, -2.007], [-10.033, 12.77, -2.007], [2.007, 7.095, -2.007], [-8.027, 11.351, -2.007], [-4.013, 5.676, -2.007], [-4.013, 11.351, -2.007], [-12.04, 11.351, -2.007], [0.0, 5.676, -2.007], [-8.027, 9.932, 0.0], [-4.013, 4.257, 0.0], [-4.013, 9.932, 0.0], [-8.027, 15.608, 0.0], [0.0, 4.257, 0.0], [-6.02, 14.189, 0.0], [-2.007, 8.514, 0.0], [-6.02, 8.514, 0.0], [-10.033, 14.189, 0.0], [-2.007, 2.838, 0.0], [-6.02, 12.77, 2.007], [-2.007, 7.095, 2.007], [-6.02, 7.095, 2.007], [-10.033, 12.77, 2.007], [2.007, 7.095, 2.007], [-8.027, 11.351, 2.007], [-4.013, 5.676, 2.007], [-4.013, 11.351, 2.007], [0.0, 0.0, 2.007], [0.0, 5.676, 2.007], [-8.027, 9.932, 4.013], [-4.013, 4.257, 4.013], [-4.013, 9.932, 4.013], [-8.027, 15.608, 4.013], [0.0, 4.257, 4.013], [-6.02, 14.189, 4.013], [-2.007, 8.514, 4.013], [-6.02, 8.514, 4.013], [-10.033, 14.189, 4.013], [-2.007, 2.838, 4.013], [-6.02, 12.77, 6.02], [-2.007, 7.095, 6.02], [-6.02, 7.095, 6.02], [-10.033, 12.77, 6.02], [2.007, 7.095, 6.02], [-8.027, 11.351, 6.02], [-4.013, 5.676, 6.02], [-4.013, 11.351, 6.02], [0.0, 0.0, 6.02], [0.0, 5.676, 6.02], [-1.991, 8.65, 7.931], [-2.014, 2.912, 7.934], [-8.04, 9.82, 7.953], [0.014, 4.248, 7.992], [-8.044, 15.571, 8.056], [-6.05, 14.11, 8.058], [-5.975, 8.504, 8.06], [-3.981, 4.341, 8.044], [-10.049, 14.137, 8.063], [-4.015, 10.031, 8.149], [1.986, 7.117, 9.828], [-1.925, 7.295, 9.906], [-0.017, 5.713, 9.932], [-8.115, 11.158, 9.951], [-6.112, 12.607, 10.039], [-10.066, 12.648, 10.045], [3.907, 5.636, 10.075], [-3.869, 5.793, 10.054], [-5.976, 7.109, 10.125], [-3.978, 11.255, 10.463], [-1.863, 8.634, 12.033], [-2.036, 2.371, 12.082], [-8.332, 9.894, 12.098], [-0.326, 4.763, 12.199], [-9.739, 13.682, 12.261], [-6.331, 13.705, 12.264], [-2.907, 5.232, 12.279], [-5.228, 8.238, 12.248], [3.231, 4.672, 12.305], [-7.701, 7.378, 12.515], [-3.672, 10.171, 12.712], [-10.528, 10.277, 13.424], [0.065, 2.509, 13.454], [0.119, 8.944, 13.51], [-8.123, 12.187, 13.48], [1.386, 6.071, 13.495], [-3.309, 7.305, 13.629], [-6.468, 9.817, 13.752], [-5.483, 12.029, 14.195], [-1.951, 10.094, 14.742], [-0.773, 6.998, 14.779], [3.608, 5.969, 14.777], [-7.063, 7.274, 14.863], [0.813, 4.201, 15.114], [-10.037, 12.951, 14.996], [-7.349, 14.096, 14.997], [-3.339, 5.234, 15.065], [-1.85, 2.967, 15.119], [-4.502, 9.034, 15.138], [-8.488, 10.183, 15.154], [-5.234, 6.357, 16.299], [-5.225, 13.445, 16.323], [-10.623, 10.724, 16.363], [-1.202, 5.12, 16.47], [-9.246, 14.788, 16.562], [-2.621, 7.955, 16.44], [1.544, 6.489, 16.37], [-6.573, 9.163, 16.638], [-1.854, 2.884, 17.838], [-9.874, 12.662, 17.837], [-1.89, 9.969, 17.752], [-5.907, 11.359, 17.68], [-3.172, 5.868, 17.94], [0.875, 4.463, 17.947], [-7.226, 7.063, 17.884], [-7.175, 14.258, 17.944], [-0.469, 7.385, 17.849], [3.547, 5.994, 17.887], [-4.533, 8.698, 18.09], [-8.561, 10.02, 18.019], [-3.842, 3.702, 19.314], [0.211, 2.31, 19.257], [-3.851, 10.751, 19.427], [-7.846, 12.042, 19.337], [-1.068, 5.211, 19.436], [-9.075, 15.383, 19.428], [-5.175, 6.484, 19.385], [-5.197, 13.524, 19.383], [-0.552, 7.311, 20.696], [3.746, 5.965, 20.853], [-4.439, 8.456, 20.833], [-8.398, 9.874, 20.807], [-1.948, 10.007, 20.892], [-1.796, 3.198, 20.866], [-5.864, 11.431, 20.917], [-9.748, 13.087, 20.686], [-3.138, 5.871, 20.9], [1.088, 5.005, 20.879], [-7.196, 7.202, 20.961], [-7.048, 14.662, 20.833]]}}, {"contact_face": "(10-10)", "contact_strains_percent": [4.0, -1.6], "area_angstrom2": 91.1, "formula": "Ga43Ge104Pt33", "electron_barrier_eV": 0.64, "hole_barrier_eV": 0.02, "interface_energy_J_per_m2": 0.83, "rough_electron_barriers_at_the_semiconductors_upper_and_lower_faces_from_the_field_in_its_middle_eV": [0.71, 0.56], "k_mesh": [4, 2, 1], "largest_force_eV_per_angstrom": 0.11, "relaxation_settled": true, "thickest_mixed_layer_angstrom": 0.5, "contact_atoms": 76, "contact_atoms_over_3.6_angstrom_from_the_semiconductors": 45, "structure_from_the_learned_potential": {"lattice_angstrom": [[4.013, 5.676, 0.0], [-12.04, 5.676, 0.0], [2.026, -3.068, 40.047]], "species": ["Ga", "Ga", "Ga", "Ga", "Pt", "Ga", "Pt", "Ga", "Ga", "Ga", "Pt", "Pt", "Ga", "Ga", "Pt", "Ga", "Pt", "Ga", "Pt", "Pt", "Ge", "Ge", "Ge", "Ge", "Ge", "Ge", "Ge", "Ge", "Ge", "Ge", "Ge", "Ge", "Ge", "Ge", "Ge", "Ge", "Ge", "Ge", "Ge", "Ge", "Ge", "Ge", "Ge", "Ge", "Ge", "Ge", "Ge", "Ge", "Ge", "Ge", "Ge", "Ge", "Ge", "Ge", "Ge", "Ge", "Ge", "Ge", "Ge", "Ge", "Ge", "Ge", "Ge", "Ge", "Ge", "Ge", "Ge", "Ge", "Ge", "Ge", "Ge", "Ge", "Ge", "Ge", "Ge", "Ge", "Ge", "Ge", "Ge", "Ge", "Ge", "Ge", "Ge", "Ge", "Ge", "Ge", "Ge", "Ge", "Ge", "Ge", "Ge", "Ge", "Ge", "Ge", "Ge", "Ge", "Ge", "Ge", "Ge", "Ge", "Ge", "Ge", "Ge", "Ge", "Ge", "Ge", "Ge", "Ge", "Ge", "Ge", "Ge", "Ge", "Ge", "Ge", "Ge", "Ge", "Ge", "Ge", "Ge", "Ge", "Ge", "Ge", "Ge", "Pt", "Ge", "Pt", "Pt", "Ga", "Pt", "Pt", "Ga", "Ga", "Pt", "Ga", "Ga", "Ga", "Pt", "Ga", "Pt", "Pt", "Ga", "Ga", "Ga", "Ga", "Pt", "Pt", "Pt", "Pt", "Ga", "Ga", "Ga", "Ga", "Ga", "Ga", "Ga", "Ga", "Pt", "Pt", "Pt", "Pt", "Ga", "Ga", "Ga", "Ga", "Pt", "Pt", "Pt", "Pt", "Ga", "Ga", "Ga", "Ga", "Ga", "Ga", "Ga", "Ga", "Pt", "Pt", "Pt", "Pt"], "cartesian_positions_angstrom": [[-1.851, 5.083, -16.428], [-1.113, 0.679, -16.414], [-8.27, 7.767, -16.351], [-7.266, 3.498, -16.35], [-0.68, 3.084, -15.379], [-9.442, 4.964, -15.202], [-6.784, 5.899, -15.271], [-3.215, 2.314, -15.094], [1.677, 3.841, -15.171], [-4.32, 6.681, -15.097], [-7.876, 10.078, -15.077], [-1.642, 7.291, -14.854], [-5.252, 4.126, -14.481], [0.676, 1.262, -14.207], [-2.888, 4.779, -14.2], [-6.439, 8.129, -14.116], [-8.971, 7.191, -13.908], [-0.176, 5.44, -13.904], [2.29, 6.284, -13.863], [-3.9, 8.955, -13.859], [-8.359, 5.25, -12.382], [-1.995, 8.143, -12.403], [-8.358, 10.276, -12.318], [-2.032, 2.388, -12.082], [-3.985, 3.973, -12.077], [-9.995, 8.447, -11.979], [-0.127, 3.988, -11.956], [-6.016, 9.08, -11.914], [-2.026, 6.971, -10.17], [-4.064, 5.61, -10.174], [-5.916, 7.294, -10.126], [-7.915, 5.867, -10.047], [-12.018, 5.692, -10.042], [-0.039, 5.517, -10.017], [-10.012, 7.138, -9.928], [-2.058, 1.277, -9.918], [-2.016, 8.453, -8.123], [-7.966, 4.304, -8.092], [-4.061, 4.273, -8.071], [-7.989, 9.937, -8.042], [-2.071, 2.818, -8.017], [-5.955, 8.543, -8.018], [-0.054, 4.212, -7.972], [2.009, 2.884, -7.968], [-6.02, 7.095, -6.02], [-2.007, 7.095, -6.02], [-10.033, 7.095, -6.02], [-2.007, 1.419, -6.02], [-8.027, 5.676, -6.02], [-4.013, 5.676, -6.02], [0.0, 0.0, -6.02], [0.0, 5.676, -6.02], [-8.027, 4.257, -4.013], [-4.013, 4.257, -4.013], [-8.027, 9.932, -4.013], [0.0, 4.257, -4.013], [-6.02, 8.514, -4.013], [-6.02, 2.838, -4.013], [2.007, 2.838, -4.013], [-2.007, 2.838, -4.013], [-6.02, 7.095, -2.007], [-2.007, 7.095, -2.007], [-10.033, 7.095, -2.007], [-2.007, 1.419, -2.007], [-8.027, 5.676, -2.007], [-4.013, 5.676, -2.007], [0.0, 0.0, -2.007], [0.0, 5.676, -2.007], [-8.027, 4.257, 0.0], [-4.013, 4.257, 0.0], [-8.027, 9.932, 0.0], [0.0, 4.257, 0.0], [-6.02, 8.514, 0.0], [-6.02, 2.838, 0.0], [2.007, 2.838, 0.0], [-2.007, 2.838, 0.0], [-6.02, 7.095, 2.007], [-2.007, 7.095, 2.007], [-10.033, 7.095, 2.007], [-2.007, 1.419, 2.007], [-8.027, 5.676, 2.007], [-4.013, 5.676, 2.007], [0.0, 0.0, 2.007], [0.0, 5.676, 2.007], [-8.027, 4.257, 4.013], [-4.013, 4.257, 4.013], [-8.027, 9.932, 4.013], [0.0, 4.257, 4.013], [-6.02, 8.514, 4.013], [-6.02, 2.838, 4.013], [2.007, 2.838, 4.013], [-2.007, 2.838, 4.013], [-6.02, 7.095, 6.02], [-2.007, 7.095, 6.02], [-10.033, 7.095, 6.02], [-2.007, 1.419, 6.02], [-8.027, 5.676, 6.02], [-4.013, 5.676, 6.02], [0.0, 0.0, 6.02], [0.0, 5.676, 6.02], [-4.031, 4.182, 7.961], [0.046, 4.238, 7.969], [-1.971, 2.85, 7.98], [-9.995, 8.519, 8.023], [-2.08, 8.522, 8.024], [-6.022, 8.527, 8.062], [-8.01, 9.983, 8.111], [-8.071, 4.319, 8.146], [0.031, 5.73, 9.874], [-2.065, 6.96, 9.909], [-4.093, 5.568, 9.938], [-1.986, 1.488, 9.997], [-6.059, 7.007, 10.002], [-10.02, 7.202, 10.094], [-12.012, 5.755, 10.167], [-8.104, 5.679, 10.291], [-4.123, 4.15, 11.944], [-1.922, 2.977, 11.952], [-0.028, 4.582, 12.024], [1.958, 3.059, 12.046], [-1.603, 7.841, 12.144], [-8.005, 10.192, 12.392], [-6.215, 7.079, 12.511], [-8.159, 5.614, 12.786], [-3.526, 9.041, 13.246], [-6.075, 9.219, 13.733], [-0.442, 6.304, 13.818], [-1.968, 1.488, 13.894], [-5.246, 5.171, 13.948], [0.82, 2.123, 14.132], [-2.84, 5.599, 14.196], [-8.902, 8.527, 14.497], [3.58, 5.33, 14.824], [-9.746, 5.833, 14.916], [1.097, 4.621, 15.055], [-3.844, 3.081, 15.163], [-2.301, 8.093, 15.262], [-4.733, 7.42, 15.224], [-1.439, 3.798, 15.327], [-7.362, 6.743, 15.226], [-6.228, 4.714, 16.307], [-6.784, 9.08, 16.26], [-0.194, 1.834, 16.373], [-1.0, 6.176, 16.41], [0.33, 4.339, 17.627], [-4.732, 2.797, 17.687], [-5.71, 7.109, 17.612], [-10.799, 5.615, 17.478], [2.722, 4.94, 17.447], [-2.352, 3.543, 17.694], [-3.315, 7.802, 17.698], [-8.408, 6.415, 17.541], [0.799, 6.64, 18.832], [-4.301, 5.22, 18.786], [-5.277, 9.512, 18.775], [-10.296, 8.076, 18.708], [-0.822, 1.712, 18.793], [-1.897, 5.918, 18.858], [-6.896, 4.572, 18.765], [-7.902, 8.786, 18.724], [-5.497, 2.61, 20.069], [-6.638, 6.863, 19.976], [-11.641, 5.408, 19.96], [-0.478, 4.057, 20.035], [-0.201, 6.384, 21.287], [-5.262, 4.894, 21.276], [-6.24, 9.21, 21.189], [0.759, 2.062, 21.192], [-1.818, 1.409, 21.304], [-2.873, 5.645, 21.254], [-7.857, 4.206, 21.211], [-8.905, 8.517, 21.192], [-3.734, 3.104, 22.452], [-4.841, 7.307, 22.428], [-9.764, 5.922, 22.308], [1.213, 4.565, 22.575], [-1.305, 3.851, 22.48], [-2.459, 8.02, 22.427], [-7.371, 6.67, 22.381], [-8.439, 10.812, 22.385]]}, "structure_relaxed_in_r2scan": {"lattice_angstrom": [[4.013, 5.676, 0.0], [-12.04, 5.676, 0.0], [2.053, -3.089, 39.993]], "species": ["Ga", "Ga", "Ga", "Ga", "Pt", "Ga", "Pt", "Ga", "Ga", "Ga", "Pt", "Pt", "Ga", "Ga", "Pt", "Ga", "Pt", "Ga", "Pt", "Pt", "Ge", "Ge", "Ge", "Ge", "Ge", "Ge", "Ge", "Ge", "Ge", "Ge", "Ge", "Ge", "Ge", "Ge", "Ge", "Ge", "Ge", "Ge", "Ge", "Ge", "Ge", "Ge", "Ge", "Ge", "Ge", "Ge", "Ge", "Ge", "Ge", "Ge", "Ge", "Ge", "Ge", "Ge", "Ge", "Ge", "Ge", "Ge", "Ge", "Ge", "Ge", "Ge", "Ge", "Ge", "Ge", "Ge", "Ge", "Ge", "Ge", "Ge", "Ge", "Ge", "Ge", "Ge", "Ge", "Ge", "Ge", "Ge", "Ge", "Ge", "Ge", "Ge", "Ge", "Ge", "Ge", "Ge", "Ge", "Ge", "Ge", "Ge", "Ge", "Ge", "Ge", "Ge", "Ge", "Ge", "Ge", "Ge", "Ge", "Ge", "Ge", "Ge", "Ge", "Ge", "Ge", "Ge", "Ge", "Ge", "Ge", "Ge", "Ge", "Ge", "Ge", "Ge", "Ge", "Ge", "Ge", "Ge", "Ge", "Ge", "Ge", "Ge", "Ge", "Pt", "Ge", "Pt", "Pt", "Ga", "Pt", "Pt", "Ga", "Ga", "Pt", "Ga", "Ga", "Ga", "Pt", "Ga", "Pt", "Pt", "Ga", "Ga", "Ga", "Ga", "Pt", "Pt", "Pt", "Pt", "Ga", "Ga", "Ga", "Ga", "Ga", "Ga", "Ga", "Ga", "Pt", "Pt", "Pt", "Pt", "Ga", "Ga", "Ga", "Ga", "Pt", "Pt", "Pt", "Pt", "Ga", "Ga", "Ga", "Ga", "Ga", "Ga", "Ga", "Ga", "Pt", "Pt", "Pt", "Pt"], "cartesian_positions_angstrom": [[-1.871, 5.102, -16.388], [-1.12, 0.689, -16.421], [-8.266, 7.814, -16.299], [-7.239, 3.528, -16.315], [-0.686, 3.124, -15.399], [-9.472, 4.914, -15.186], [-6.8, 5.936, -15.246], [-3.251, 2.378, -15.08], [1.625, 3.974, -15.228], [-4.346, 6.719, -15.103], [-7.919, 10.063, -14.998], [-1.68, 7.31, -14.817], [-5.31, 4.151, -14.404], [0.648, 1.319, -14.209], [-2.942, 4.824, -14.134], [-6.474, 8.149, -14.072], [-8.998, 7.108, -13.86], [-0.177, 5.497, -13.894], [2.268, 6.363, -13.896], [-3.882, 8.982, -13.814], [-8.358, 5.23, -12.331], [-1.985, 8.12, -12.372], [-8.386, 10.306, -12.37], [-2.002, 2.38, -12.055], [-3.97, 3.925, -12.034], [-9.988, 8.472, -11.989], [-0.136, 4.01, -11.962], [-5.966, 9.042, -11.862], [-2.001, 6.97, -10.136], [-4.029, 5.586, -10.147], [-5.882, 7.26, -10.084], [-7.915, 5.877, -10.009], [-12.0, 5.657, -10.056], [-0.014, 5.512, -10.004], [-10.019, 7.142, -9.947], [-2.038, 1.264, -9.907], [-2.008, 8.463, -8.107], [-7.964, 4.297, -8.077], [-4.042, 4.258, -8.056], [-7.991, 9.917, -8.045], [-2.052, 2.814, -8.012], [-5.954, 8.542, -8.008], [-0.044, 4.214, -7.965], [1.999, 2.87, -7.974], [-6.02, 7.095, -6.02], [-2.007, 7.095, -6.02], [-10.033, 7.095, -6.02], [-2.007, 1.419, -6.02], [-8.027, 5.676, -6.02], [-4.013, 5.676, -6.02], [0.0, 0.0, -6.02], [0.0, 5.676, -6.02], [-8.027, 4.257, -4.013], [-4.013, 4.257, -4.013], [-8.027, 9.932, -4.013], [0.0, 4.257, -4.013], [-6.02, 8.514, -4.013], [-6.02, 2.838, -4.013], [2.007, 2.838, -4.013], [-2.007, 2.838, -4.013], [-6.02, 7.095, -2.007], [-2.007, 7.095, -2.007], [-10.033, 7.095, -2.007], [-2.007, 1.419, -2.007], [-8.027, 5.676, -2.007], [-4.013, 5.676, -2.007], [0.0, 0.0, -2.007], [0.0, 5.676, -2.007], [-8.027, 4.257, 0.0], [-4.013, 4.257, 0.0], [-8.027, 9.932, 0.0], [0.0, 4.257, 0.0], [-6.02, 8.514, 0.0], [-6.02, 2.838, 0.0], [2.007, 2.838, 0.0], [-2.007, 2.838, 0.0], [-6.02, 7.095, 2.007], [-2.007, 7.095, 2.007], [-10.033, 7.095, 2.007], [-2.007, 1.419, 2.007], [-8.027, 5.676, 2.007], [-4.013, 5.676, 2.007], [0.0, 0.0, 2.007], [0.0, 5.676, 2.007], [-8.027, 4.257, 4.013], [-4.013, 4.257, 4.013], [-8.027, 9.932, 4.013], [0.0, 4.257, 4.013], [-6.02, 8.514, 4.013], [-6.02, 2.838, 4.013], [2.007, 2.838, 4.013], [-2.007, 2.838, 4.013], [-6.02, 7.095, 6.02], [-2.007, 7.095, 6.02], [-10.033, 7.095, 6.02], [-2.007, 1.419, 6.02], [-8.027, 5.676, 6.02], [-4.013, 5.676, 6.02], [0.0, 0.0, 6.02], [0.0, 5.676, 6.02], [-4.017, 4.182, 7.955], [0.041, 4.234, 7.967], [-1.972, 2.843, 7.98], [-10.006, 8.517, 8.021], [-2.07, 8.529, 8.016], [-6.018, 8.521, 8.063], [-8.011, 9.966, 8.098], [-8.07, 4.311, 8.13], [0.03, 5.736, 9.866], [-2.058, 6.972, 9.892], [-4.063, 5.555, 9.933], [-1.993, 1.489, 9.999], [-6.05, 6.961, 9.977], [-10.022, 7.196, 10.092], [-12.019, 5.747, 10.146], [-8.107, 5.65, 10.282], [-4.129, 4.138, 11.947], [-1.92, 2.976, 11.967], [-0.064, 4.614, 12.016], [1.924, 3.118, 12.005], [-1.628, 7.847, 12.144], [-8.017, 10.197, 12.362], [-6.2, 7.087, 12.488], [-8.14, 5.59, 12.772], [-3.556, 9.026, 13.274], [-6.141, 9.206, 13.778], [-0.45, 6.3, 13.835], [-1.99, 1.439, 13.894], [-5.226, 5.229, 13.924], [0.848, 2.076, 14.042], [-2.824, 5.599, 14.212], [-8.89, 8.527, 14.428], [3.59, 5.326, 14.789], [-9.728, 5.813, 14.905], [1.092, 4.588, 15.031], [-3.843, 3.04, 15.165], [-2.318, 8.084, 15.288], [-4.748, 7.461, 15.233], [-1.454, 3.78, 15.346], [-7.356, 6.756, 15.206], [-6.201, 4.716, 16.274], [-6.876, 9.066, 16.277], [-0.181, 1.852, 16.331], [-0.989, 6.197, 16.427], [0.35, 4.372, 17.61], [-4.727, 2.828, 17.694], [-5.706, 7.094, 17.585], [-10.802, 5.636, 17.397], [2.734, 4.946, 17.452], [-2.344, 3.54, 17.701], [-3.309, 7.795, 17.706], [-8.401, 6.406, 17.532], [0.8, 6.671, 18.814], [-4.303, 5.215, 18.78], [-5.288, 9.503, 18.728], [-10.3, 8.087, 18.683], [-0.801, 1.716, 18.762], [-1.904, 5.912, 18.859], [-6.907, 4.569, 18.734], [-7.905, 8.78, 18.719], [-5.526, 2.604, 20.057], [-6.618, 6.867, 19.953], [-11.602, 5.425, 19.926], [-0.494, 4.054, 20.019], [-0.183, 6.417, 21.276], [-5.246, 4.88, 21.263], [-6.237, 9.247, 21.157], [0.752, 2.051, 21.176], [-1.796, 1.407, 21.278], [-2.853, 5.652, 21.253], [-7.84, 4.211, 21.189], [-8.9, 8.512, 21.175], [-3.724, 3.104, 22.401], [-4.847, 7.319, 22.364], [-9.751, 5.935, 22.241], [1.201, 4.576, 22.538], [-1.286, 3.843, 22.488], [-2.478, 8.03, 22.447], [-7.347, 6.651, 22.345], [-8.462, 10.797, 22.374]]}}, {"contact_face": "(01-11)", "contact_strains_percent": [5.2, -0.4], "area_angstrom2": 113.9, "formula": "Ga56Ge128Pt40", "electron_barrier_eV": 0.69, "hole_barrier_eV": -0.04, "interface_energy_J_per_m2": 0.81, "k_mesh": [4, 2, 1], "largest_force_eV_per_angstrom": 0.082, "relaxation_settled": true, "thickest_mixed_layer_angstrom": 0.0, "contact_atoms": 96, "contact_atoms_over_3.6_angstrom_from_the_semiconductors": 64, "structure_from_the_learned_potential": {"lattice_angstrom": [[4.013, 5.676, 0.0], [-12.04, 11.351, 0.0], [-1.925, -2.5, 40.093]], "species": ["Pt", "Pt", "Pt", "Pt", "Ga", "Ga", "Ga", "Ga", "Ga", "Ga", "Ga", "Ga", "Pt", "Pt", "Pt", "Pt", "Ga", "Ga", "Pt", "Pt", "Pt", "Ga", "Pt", "Ge", "Ga", "Ge", "Ge", "Ge", "Ge", "Ge", "Ge", "Ge", "Ge", "Ge", "Ge", "Ge", "Ge", "Ge", "Ge", "Ge", "Ge", "Ge", "Ge", "Ge", "Ge", "Ge", "Ge", "Ge", "Ge", "Ge", "Ge", "Ge", "Ge", "Ge", "Ge", "Ge", "Ge", "Ge", "Ge", "Ge", "Ge", "Ge", "Ge", "Ge", "Ge", "Ge", "Ge", "Ge", "Ge", "Ge", "Ge", "Ge", "Ge", "Ge", "Ge", "Ge", "Ge", "Ge", "Ge", "Ge", "Ge", "Ge", "Ge", "Ge", "Ge", "Ge", "Ge", "Ge", "Ge", "Ge", "Ge", "Ge", "Ge", "Ge", "Ge", "Ge", "Ge", "Ge", "Ge", "Ge", "Ge", "Ge", "Ge", "Ge", "Ge", "Ge", "Ge", "Ge", "Ge", "Ge", "Ge", "Ge", "Ge", "Ge", "Ge", "Ge", "Ge", "Ge", "Ge", "Ge", "Ge", "Ge", "Ge", "Ge", "Ge", "Ge", "Ge", "Ge", "Ge", "Ge", "Ge", "Ge", "Ge", "Ge", "Ge", "Ge", "Ge", "Ge", "Ge", "Ge", "Ge", "Ge", "Ge", "Ge", "Ge", "Ge", "Ge", "Ge", "Ge", "Ge", "Ge", "Ge", "Ga", "Ga", "Ga", "Ga", "Pt", "Ga", "Pt", "Pt", "Pt", "Pt", "Ga", "Ga", "Ga", "Pt", "Pt", "Pt", "Ga", "Ga", "Ga", "Ga", "Ga", "Ga", "Ga", "Ga", "Pt", "Pt", "Pt", "Pt", "Ga", "Ga", "Ga", "Ga", "Pt", "Pt", "Pt", "Pt", "Ga", "Ga", "Ga", "Ga", "Ga", "Ga", "Ga", "Ga", "Pt", "Pt", "Pt", "Pt", "Ga", "Ga", "Ga", "Ga", "Pt", "Pt", "Pt", "Pt", "Ga", "Ga", "Ga", "Ga", "Ga", "Ga", "Ga", "Ga", "Pt", "Pt", "Pt", "Pt", "Ga", "Ga", "Ga", "Ga"], "cartesian_positions_angstrom": [[-6.274, 6.454, -16.083], [-6.286, 13.495, -15.892], [-2.136, 4.933, -15.918], [1.729, 3.489, -15.837], [-4.023, 7.51, -15.553], [-7.771, 8.704, -15.427], [0.322, 5.685, -15.528], [-7.763, 15.606, -15.214], [-3.251, 3.082, -14.501], [-6.747, 11.485, -14.299], [-2.776, 10.231, -14.33], [-10.724, 12.556, -14.127], [-4.411, 5.484, -13.999], [-0.555, 2.974, -13.883], [-4.333, 12.497, -13.842], [-8.354, 13.447, -13.779], [-2.049, 6.267, -13.772], [2.747, 6.25, -13.314], [-3.842, 8.31, -13.162], [-6.953, 9.354, -13.08], [0.301, 6.716, -13.169], [-6.046, 7.027, -12.745], [-7.417, 16.092, -12.619], [-8.822, 10.932, -12.478], [-5.992, 13.886, -12.468], [-4.787, 10.46, -12.4], [0.414, 4.46, -12.124], [-1.656, 8.149, -11.994], [-9.433, 14.605, -11.905], [-2.12, 2.876, -11.914], [-4.093, 4.368, -11.868], [-11.839, 11.406, -10.3], [-6.133, 7.021, -10.184], [-6.013, 12.875, -10.148], [-8.052, 11.494, -10.118], [-4.158, 11.284, -10.087], [-9.939, 13.017, -9.997], [2.104, 7.037, -9.979], [0.06, 5.591, -9.948], [-1.987, 6.966, -9.895], [-4.092, 5.704, -9.846], [-7.955, 15.718, -8.126], [-6.101, 8.469, -8.119], [-8.061, 9.978, -8.114], [-6.03, 14.196, -8.07], [-4.086, 9.896, -8.06], [-1.959, 2.816, -8.005], [-2.037, 8.509, -8.005], [-9.952, 14.275, -7.95], [0.043, 4.22, -7.95], [-4.007, 4.193, -7.96], [-6.02, 12.77, -6.02], [-2.007, 7.095, -6.02], [-6.02, 7.095, -6.02], [-10.033, 12.77, -6.02], [2.007, 7.095, -6.02], [-8.027, 11.351, -6.02], [-4.013, 5.676, -6.02], [-4.013, 11.351, -6.02], [0.0, 0.0, -6.02], [0.0, 5.676, -6.02], [-8.027, 9.932, -4.013], [-4.013, 4.257, -4.013], [-4.013, 9.932, -4.013], [-8.027, 15.608, -4.013], [0.0, 4.257, -4.013], [-6.02, 14.189, -4.013], [-2.007, 8.514, -4.013], [-6.02, 8.514, -4.013], [-10.033, 14.189, -4.013], [-2.007, 2.838, -4.013], [-6.02, 12.77, -2.007], [-2.007, 7.095, -2.007], [-6.02, 7.095, -2.007], [-10.033, 12.77, -2.007], [2.007, 7.095, -2.007], [-8.027, 11.351, -2.007], [-4.013, 5.676, -2.007], [-4.013, 11.351, -2.007], [-12.04, 11.351, -2.007], [0.0, 5.676, -2.007], [-8.027, 9.932, 0.0], [-4.013, 4.257, 0.0], [-4.013, 9.932, 0.0], [-8.027, 15.608, 0.0], [0.0, 4.257, 0.0], [-6.02, 14.189, 0.0], [-2.007, 8.514, 0.0], [-6.02, 8.514, 0.0], [-10.033, 14.189, 0.0], [-2.007, 2.838, 0.0], [-6.02, 12.77, 2.007], [-2.007, 7.095, 2.007], [-6.02, 7.095, 2.007], [-10.033, 12.77, 2.007], [2.007, 7.095, 2.007], [-8.027, 11.351, 2.007], [-4.013, 5.676, 2.007], [-4.013, 11.351, 2.007], [0.0, 0.0, 2.007], [0.0, 5.676, 2.007], [-8.027, 9.932, 4.013], [-4.013, 4.257, 4.013], [-4.013, 9.932, 4.013], [-8.027, 15.608, 4.013], [0.0, 4.257, 4.013], [-6.02, 14.189, 4.013], [-2.007, 8.514, 4.013], [-6.02, 8.514, 4.013], [-10.033, 14.189, 4.013], [-2.007, 2.838, 4.013], [-6.02, 12.77, 6.02], [-2.007, 7.095, 6.02], [-6.02, 7.095, 6.02], [-10.033, 12.77, 6.02], [2.007, 7.095, 6.02], [-8.027, 11.351, 6.02], [-4.013, 5.676, 6.02], [-4.013, 11.351, 6.02], [0.0, 0.0, 6.02], [0.0, 5.676, 6.02], [-8.01, 15.61, 8.023], [-3.994, 9.938, 8.014], [-4.03, 4.258, 8.025], [-6.008, 14.195, 8.025], [2.013, 2.845, 8.04], [-0.034, 4.232, 8.044], [-2.041, 2.808, 8.027], [-2.011, 8.493, 8.042], [-6.011, 8.528, 8.053], [-8.024, 9.97, 8.091], [-3.965, 11.384, 9.988], [-5.994, 12.736, 10.003], [1.95, 6.996, 9.988], [4.021, 5.697, 10.014], [-4.028, 5.654, 10.043], [-0.09, 5.617, 10.081], [-2.052, 7.101, 10.084], [-5.985, 7.145, 10.099], [-10.001, 12.84, 10.104], [-8.009, 11.332, 10.187], [-4.023, 4.111, 11.941], [-5.925, 14.118, 12.011], [-2.142, 2.569, 12.037], [-3.959, 10.106, 12.05], [-2.081, 8.544, 12.081], [-7.801, 15.783, 12.141], [-0.356, 4.288, 12.188], [1.82, 2.937, 12.205], [-5.771, 8.433, 12.254], [-7.901, 9.867, 12.304], [-10.748, 12.055, 13.43], [-7.361, 13.138, 13.89], [-3.553, 11.649, 13.964], [-3.496, 5.044, 14.118], [1.446, 6.799, 14.13], [-8.983, 15.182, 14.359], [-2.565, 7.626, 14.363], [-5.26, 7.036, 14.363], [-8.484, 11.046, 14.434], [-0.85, 5.521, 14.414], [-4.975, 13.787, 14.558], [0.584, 3.463, 14.696], [-6.686, 9.104, 14.968], [-6.666, 15.593, 15.204], [-0.296, 1.135, 15.356], [-0.226, 8.341, 15.404], [-4.16, 9.549, 15.461], [-1.703, 10.496, 15.69], [-5.718, 11.691, 15.73], [-1.863, 3.515, 15.772], [-9.463, 13.15, 15.828], [3.043, 4.698, 16.815], [-4.781, 7.398, 16.856], [-0.779, 6.15, 16.872], [-8.758, 8.845, 17.009], [-2.361, 8.279, 17.369], [-6.382, 9.742, 17.496], [-10.3, 11.18, 17.338], [1.691, 6.928, 17.417], [-3.879, 10.423, 17.783], [-7.94, 11.712, 17.95], [0.129, 1.918, 17.796], [0.094, 8.954, 17.845], [-1.424, 4.059, 18.26], [-5.442, 5.429, 18.292], [-5.524, 12.502, 18.274], [-9.456, 13.985, 18.296], [-2.937, 6.202, 18.676], [-6.931, 7.606, 18.728], [-7.015, 14.78, 18.666], [1.038, 4.832, 18.706], [-2.176, 8.865, 19.842], [-6.211, 10.361, 19.994], [-10.226, 11.744, 19.922], [1.841, 7.431, 19.905], [-3.705, 11.131, 20.24], [-7.744, 12.568, 20.388], [0.295, 2.551, 20.325], [-3.727, 4.014, 20.311], [-5.268, 13.308, 20.711], [-9.274, 14.642, 20.817], [-1.248, 4.654, 20.749], [-5.257, 6.098, 20.802], [-2.776, 6.831, 21.202], [-6.828, 8.244, 21.253], [-6.814, 15.355, 21.249], [1.25, 5.341, 21.265], [-4.321, 9.029, 21.555], [-8.362, 10.492, 21.712], [-0.323, 0.499, 21.718], [-0.267, 7.59, 21.643], [-3.65, 11.754, 22.733], [-7.555, 13.081, 22.941], [0.534, 3.047, 22.903], [-3.578, 4.593, 22.878], [-5.068, 13.88, 23.275], [-9.068, 15.134, 23.388], [-1.099, 5.319, 23.166], [-5.034, 6.849, 23.24], [-10.654, 10.334, 23.772], [1.39, 5.98, 23.727], [-2.557, 7.642, 23.615], [-6.613, 8.984, 23.742]]}, "structure_relaxed_in_r2scan": {"lattice_angstrom": [[4.013, 5.676, 0.0], [-12.04, 11.351, 0.0], [-1.954, -2.529, 40.062]], "species": ["Pt", "Pt", "Pt", "Pt", "Ga", "Ga", "Ga", "Ga", "Ga", "Ga", "Ga", "Ga", "Pt", "Pt", "Pt", "Pt", "Ga", "Ga", "Pt", "Pt", "Pt", "Ga", "Pt", "Ge", "Ga", "Ge", "Ge", "Ge", "Ge", "Ge", "Ge", "Ge", "Ge", "Ge", "Ge", "Ge", "Ge", "Ge", "Ge", "Ge", "Ge", "Ge", "Ge", "Ge", "Ge", "Ge", "Ge", "Ge", "Ge", "Ge", "Ge", "Ge", "Ge", "Ge", "Ge", "Ge", "Ge", "Ge", "Ge", "Ge", "Ge", "Ge", "Ge", "Ge", "Ge", "Ge", "Ge", "Ge", "Ge", "Ge", "Ge", "Ge", "Ge", "Ge", "Ge", "Ge", "Ge", "Ge", "Ge", "Ge", "Ge", "Ge", "Ge", "Ge", "Ge", "Ge", "Ge", "Ge", "Ge", "Ge", "Ge", "Ge", "Ge", "Ge", "Ge", "Ge", "Ge", "Ge", "Ge", "Ge", "Ge", "Ge", "Ge", "Ge", "Ge", "Ge", "Ge", "Ge", "Ge", "Ge", "Ge", "Ge", "Ge", "Ge", "Ge", "Ge", "Ge", "Ge", "Ge", "Ge", "Ge", "Ge", "Ge", "Ge", "Ge", "Ge", "Ge", "Ge", "Ge", "Ge", "Ge", "Ge", "Ge", "Ge", "Ge", "Ge", "Ge", "Ge", "Ge", "Ge", "Ge", "Ge", "Ge", "Ge", "Ge", "Ge", "Ge", "Ge", "Ge", "Ge", "Ge", "Ge", "Ga", "Ga", "Ga", "Ga", "Pt", "Ga", "Pt", "Pt", "Pt", "Pt", "Ga", "Ga", "Ga", "Pt", "Pt", "Pt", "Ga", "Ga", "Ga", "Ga", "Ga", "Ga", "Ga", "Ga", "Pt", "Pt", "Pt", "Pt", "Ga", "Ga", "Ga", "Ga", "Pt", "Pt", "Pt", "Pt", "Ga", "Ga", "Ga", "Ga", "Ga", "Ga", "Ga", "Ga", "Pt", "Pt", "Pt", "Pt", "Ga", "Ga", "Ga", "Ga", "Pt", "Pt", "Pt", "Pt", "Ga", "Ga", "Ga", "Ga", "Ga", "Ga", "Ga", "Ga", "Pt", "Pt", "Pt", "Pt", "Ga", "Ga", "Ga", "Ga"], "cartesian_positions_angstrom": [[-6.256, 6.452, -16.067], [-6.297, 13.515, -15.873], [-2.077, 4.972, -15.929], [1.761, 3.552, -15.8], [-4.054, 7.543, -15.513], [-7.776, 8.716, -15.419], [0.339, 5.721, -15.572], [-7.751, 15.596, -15.206], [-3.227, 3.136, -14.514], [-6.725, 11.51, -14.307], [-2.756, 10.264, -14.296], [-10.736, 12.52, -14.115], [-4.393, 5.507, -13.98], [-0.548, 2.964, -13.817], [-4.318, 12.517, -13.843], [-8.387, 13.4, -13.75], [-2.041, 6.328, -13.801], [2.775, 6.205, -13.31], [-3.83, 8.327, -13.125], [-6.933, 9.396, -13.087], [0.344, 6.727, -13.221], [-6.046, 7.066, -12.687], [-7.427, 16.047, -12.594], [-8.821, 10.941, -12.475], [-5.982, 13.89, -12.457], [-4.772, 10.485, -12.389], [0.457, 4.492, -12.115], [-1.626, 8.147, -11.996], [-9.438, 14.591, -11.866], [-2.122, 2.869, -11.889], [-4.079, 4.357, -11.855], [-11.848, 11.383, -10.281], [-6.118, 6.985, -10.138], [-6.024, 12.884, -10.132], [-8.077, 11.513, -10.098], [-4.164, 11.29, -10.058], [-9.973, 13.016, -9.968], [2.096, 7.002, -9.963], [0.041, 5.582, -9.922], [-2.006, 6.963, -9.898], [-4.088, 5.678, -9.834], [-7.962, 15.718, -8.109], [-6.097, 8.467, -8.112], [-8.057, 9.97, -8.112], [-6.04, 14.201, -8.052], [-4.083, 9.886, -8.047], [-1.972, 2.807, -8.004], [-2.036, 8.505, -8.006], [-9.966, 14.288, -7.929], [0.021, 4.213, -7.934], [-4.007, 4.184, -7.954], [-6.02, 12.77, -6.02], [-2.007, 7.095, -6.02], [-6.02, 7.095, -6.02], [-10.033, 12.77, -6.02], [2.007, 7.095, -6.02], [-8.027, 11.351, -6.02], [-4.013, 5.676, -6.02], [-4.013, 11.351, -6.02], [0.0, 0.0, -6.02], [0.0, 5.676, -6.02], [-8.027, 9.932, -4.013], [-4.013, 4.257, -4.013], [-4.013, 9.932, -4.013], [-8.027, 15.608, -4.013], [0.0, 4.257, -4.013], [-6.02, 14.189, -4.013], [-2.007, 8.514, -4.013], [-6.02, 8.514, -4.013], [-10.033, 14.189, -4.013], [-2.007, 2.838, -4.013], [-6.02, 12.77, -2.007], [-2.007, 7.095, -2.007], [-6.02, 7.095, -2.007], [-10.033, 12.77, -2.007], [2.007, 7.095, -2.007], [-8.027, 11.351, -2.007], [-4.013, 5.676, -2.007], [-4.013, 11.351, -2.007], [-12.04, 11.351, -2.007], [0.0, 5.676, -2.007], [-8.027, 9.932, 0.0], [-4.013, 4.257, 0.0], [-4.013, 9.932, 0.0], [-8.027, 15.608, 0.0], [0.0, 4.257, 0.0], [-6.02, 14.189, 0.0], [-2.007, 8.514, 0.0], [-6.02, 8.514, 0.0], [-10.033, 14.189, 0.0], [-2.007, 2.838, 0.0], [-6.02, 12.77, 2.007], [-2.007, 7.095, 2.007], [-6.02, 7.095, 2.007], [-10.033, 12.77, 2.007], [2.007, 7.095, 2.007], [-8.027, 11.351, 2.007], [-4.013, 5.676, 2.007], [-4.013, 11.351, 2.007], [0.0, 0.0, 2.007], [0.0, 5.676, 2.007], [-8.027, 9.932, 4.013], [-4.013, 4.257, 4.013], [-4.013, 9.932, 4.013], [-8.027, 15.608, 4.013], [0.0, 4.257, 4.013], [-6.02, 14.189, 4.013], [-2.007, 8.514, 4.013], [-6.02, 8.514, 4.013], [-10.033, 14.189, 4.013], [-2.007, 2.838, 4.013], [-6.02, 12.77, 6.02], [-2.007, 7.095, 6.02], [-6.02, 7.095, 6.02], [-10.033, 12.77, 6.02], [2.007, 7.095, 6.02], [-8.027, 11.351, 6.02], [-4.013, 5.676, 6.02], [-4.013, 11.351, 6.02], [0.0, 0.0, 6.02], [0.0, 5.676, 6.02], [-8.011, 15.613, 8.021], [-3.998, 9.94, 8.005], [-4.033, 4.262, 8.019], [-6.025, 14.184, 8.018], [2.009, 2.857, 8.031], [-0.034, 4.238, 8.043], [-2.042, 2.823, 8.009], [-2.012, 8.504, 8.035], [-6.018, 8.536, 8.053], [-8.042, 9.953, 8.077], [-3.975, 11.381, 9.971], [-6.016, 12.72, 9.977], [1.939, 7.029, 9.966], [4.001, 5.726, 9.998], [-4.038, 5.668, 10.025], [-0.091, 5.647, 10.059], [-2.062, 7.115, 10.073], [-5.998, 7.143, 10.088], [-10.006, 12.842, 10.079], [-8.032, 11.324, 10.159], [-4.039, 4.151, 11.938], [-6.008, 14.102, 11.976], [-2.135, 2.62, 12.006], [-3.992, 10.12, 12.036], [-2.087, 8.567, 12.065], [-7.824, 15.792, 12.091], [-0.325, 4.309, 12.174], [1.805, 2.926, 12.175], [-5.823, 8.452, 12.248], [-7.962, 9.83, 12.244], [-10.773, 12.048, 13.386], [-7.283, 13.057, 13.9], [-3.548, 11.608, 14.003], [-3.486, 5.071, 14.136], [1.437, 6.878, 14.083], [-8.961, 15.165, 14.326], [-2.555, 7.648, 14.371], [-5.302, 7.025, 14.336], [-8.508, 11.011, 14.398], [-0.812, 5.558, 14.377], [-4.956, 13.788, 14.612], [0.605, 3.482, 14.686], [-6.666, 9.128, 14.932], [-6.672, 15.58, 15.191], [-0.294, 1.141, 15.342], [-0.2, 8.349, 15.436], [-4.138, 9.541, 15.497], [-1.683, 10.491, 15.728], [-5.667, 11.7, 15.797], [-1.848, 3.529, 15.763], [-9.444, 13.148, 15.798], [3.088, 4.706, 16.816], [-4.788, 7.393, 16.866], [-0.759, 6.157, 16.882], [-8.768, 8.869, 17.038], [-2.362, 8.237, 17.358], [-6.381, 9.704, 17.464], [-10.281, 11.183, 17.317], [1.694, 6.892, 17.443], [-3.87, 10.4, 17.814], [-7.916, 11.698, 17.934], [0.132, 1.907, 17.773], [0.112, 8.935, 17.863], [-1.373, 4.067, 18.223], [-5.423, 5.408, 18.288], [-5.508, 12.507, 18.301], [-9.442, 13.987, 18.249], [-2.929, 6.181, 18.688], [-6.925, 7.592, 18.747], [-7.006, 14.766, 18.684], [1.066, 4.804, 18.714], [-2.172, 8.875, 19.823], [-6.213, 10.352, 19.97], [-10.218, 11.756, 19.913], [1.849, 7.427, 19.908], [-3.722, 11.12, 20.24], [-7.76, 12.559, 20.383], [0.291, 2.522, 20.289], [-3.71, 4.007, 20.299], [-5.267, 13.28, 20.727], [-9.253, 14.64, 20.787], [-1.233, 4.653, 20.725], [-5.264, 6.098, 20.786], [-2.771, 6.848, 21.211], [-6.806, 8.251, 21.27], [-6.79, 15.367, 21.242], [1.285, 5.319, 21.28], [-4.322, 9.014, 21.547], [-8.362, 10.477, 21.712], [-0.316, 0.475, 21.733], [-0.261, 7.584, 21.639], [-3.656, 11.732, 22.72], [-7.567, 13.078, 22.928], [0.538, 3.053, 22.853], [-3.582, 4.614, 22.852], [-5.073, 13.838, 23.251], [-9.09, 15.112, 23.403], [-1.091, 5.31, 23.146], [-5.026, 6.816, 23.252], [-10.674, 10.284, 23.787], [1.404, 5.999, 23.731], [-2.55, 7.652, 23.62], [-6.622, 8.998, 23.732]]}}], "notes_on_the_results": {"notes": ["at hole barriers under 0.02 eV the Fermi level is inside r²SCAN's own valence band, whose holes may hold the barrier up", "the search could add or remove atoms at the chemical potentials given, as if from a reservoir, and the interface energy includes what that gained; had the two crystals been their only source, with pure elements left over, the same cells would give 1.11 J/m², or less if those elements reacted in turn"]}, "run_times": ["structure search with the learned potential PET-MAD, 3 runs (180 to 224 atoms): 496 to 1,115 s each on 16 vCPUs (AMD EPYC, Intel Xeon).", "r²SCAN relaxation in our DFT code, 3 runs (180 to 224 atoms): 198 to 406 s each on 60 vCPUs (AMD EPYC, Intel Xeon).", "r²SCAN single point in our DFT code (217 atoms): 405 s on 60 vCPUs (AMD EPYC).", "r²SCAN single point in our DFT code, 2 runs (180 to 224 atoms): 128 to 186 s each on 60 vCPUs (AMD EPYC)."]}